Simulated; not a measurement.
{"formula": "MnTiO4", "space_group": "P2/c", "property": "magnetocrystalline anisotropy and orbital moments", "method": {"name": "r²SCAN with spin–orbit coupling, in the projected form, by second variation", "program": "dft", "known_error": "On insulators with first-row d³ or high-spin d⁵ ions in our tests, it missed the measured anisotropy by up to 0.35 meV per magnetic atom. On eight of those in the DFT code, second variation missed by up to 0.13 meV, which was half of that crystal's measured value, and gave the wrong sign for one with a tiny anisotropy. r²SCAN has no unique form for spins that can tilt. On 60 random magnets with small cells, in the DFT code but with older PAW data and coarser k-meshes, the spin–orbit part in its multicollinear form, which we trust less, differed from the projected form's by a median of 21%, and had the other sign for 6. In the projected form, second variation came within 10% of self-consistent runs for 56 of the 58 of those that had both."}, "notes": ["Spin–orbit coupling is added to the collinear state by second variation. In r²SCAN the spin moments within atomic spheres are Mn ±2.47 μB. This calculation leaves out the U, so its moments and gap differ from the ground state's. Without spin–orbit coupling, and on a rough k-mesh, the gap is about 1.8 eV.", "The anisotropy is for 0 K, and includes the dipolar energy. We haven't tested the orbital moments against measurements.", "An element's sites are numbered as they come in the structure.", "The remaining notes are on the crystal's structure and ground state.", "In our tests on oxides, the gap in r²SCAN with a U missed measured ones by 0.5 eV on average, and was about as often too wide as too narrow.", "r²SCAN+U can choose the wrong magnetic order, or give one to a crystal that really has none."], "structure": {"cell": {"a": 4.419, "b": 5.4, "c": 4.886, "beta": 91.41}, "sites": [["Mn", "2e", 0, 0.1435, 0.25], ["Ti", "2f", 0.5, 0.6567, 0.25], ["O", "4g", 0.2254, 0.1125, 0.9263], ["O", "4g", 0.2655, 0.3798, 0.4143]], "relaxed_in": "r²SCAN+U (U = 1.7 eV on Mn and 1.4 eV on Ti)", "starting_structure": "a calculated one from the Alexandria database"}, "values": {"anisotropy_constant_MJ_per_m3": 0.024, "anisotropy_energy_meV_per_magnetic_atom": 0.0088, "easy_axis": "b", "hard_axis": "[1 0 0.02]", "direction_is_clear_of_the_known_error": false, "orbital_moments_μB": {"spins along b": {"Mn": -0.015, "O1": 0.002}, "spins along c": {"Mn": -0.014, "O1": 0.001}}}, "ground_state": {"method": "r²SCAN+U", "program": "dft", "energy_above_hull_meV_per_atom": 28, "magnetic_order": "antiferromagnetic"}, "notes_on_the_results": {"notes": ["In the calculated order, spins are parallel out to 2.89 Å, and opposed in all of the Mn–Mn pairs at 4.42 Å and in none at 4.56 Å. The real crystal's pattern can be another.", "The easiest direction comes out as b. Spins along c cost 0.0088 meV per magnetic atom more, and along [1 0 0.02], the hardest, 0.0603. The barrier between the first two is K = 0.0241 MJ/m³, to within about 0.0008 from the k-points and their smearing. K is less than semilocal functionals usually miss by in an insulator, so which direction is easier isn't settled.", "In meV per magnetic atom, the energy along c less that along b is made of +0.0273 from spin–orbit coupling in second variation and −0.0185 from the dipolar fields between the atoms (without a sample's shape). Half the change in each element's spin–orbit energy is Mn +0.0250, Ti −0.0002, O +0.0025. That splits what two elements cause together equally between them, and would add up to the first part if second order were exact.", "Orbital moments are means over a site's atoms, projected on orthogonalised (Löwdin) atomic orbitals, in second variation, and positive where parallel to the atom's spin.", "The dipolar part is summed over the spin density of the run without spin–orbit coupling. It leaves out each atom's field on itself, taking an atom to be all the points that lie nearest to it. With touching spheres as the atoms, it would be −0.0169 meV per magnetic atom, in place of −0.0185.", "In its projected form, r²SCAN sees the spin density only along the direction that is being tested, so a tilt of the spins away from that direction has no exchange field.", "The finest k-mesh has 480 points, with a smearing of 0.05 eV. The directions are compared by their free energies at that smearing. The PAW data and the cutoff, of 594 eV, are the defaults of the DFT code.", "The remaining notes are on the crystal's structure and ground state.", "Another structure of this formula, one from Alexandria in space group P2_1/c, lies 9 meV per atom below the crystal."]}, "run_times": {"this_property": ["r²SCAN single point (24 atoms, 60 k-points, spin-polarised): 25 s on 4 vCPUs (Intel Xeon).", "NumPy and SciPy, dipolar sum over the spin density: 18 s on 4 vCPUs (Intel Xeon).", "r²SCAN single point with force-theorem magnetic anisotropy, continued from the converged state (24 atoms, 60 k-points, 480-point k-mesh for the non-self-consistent bands, spin-polarised): 5.2 min on 4 vCPUs (Intel Xeon).", "Together these used 24 vCPU-minutes."]}}